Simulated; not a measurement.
{"formula": "VOF", "space_group": "P2_1/c", "property": "relaxed structure and formation energy", "method": {"name": "r²SCAN+U (U = 1 eV on V)", "program": "dft", "known_error": "On oxides and halides with a U in our tests, it missed measured formation enthalpies by 0.03 eV per atom and volumes by 1% on average. Its competing phases and elements may have used any of our builds. Put on one zero, their energies agreed within 0.13 meV per atom in nine of ten, but about one magnetic run in fifty ended in another state."}, "notes": ["A learned potential took the relaxation's first steps, and DFT finished it. No distortion of lower symmetry was looked for, except any that an order of spins or orbitals brings, so the crystal may be unstable against one.", "The hull is built from a list of measured and predicted phases of these elements, in the same method. Most of those were relaxed by a learned potential and then loosely by DFT, which in a few left the potential's cell as it was.", "The energies of the metals with a U, and of O₂, F₂ and Cl₂, each have a shift that is fitted to measured formation enthalpies.", "In our tests on fluorides of Cr and Co, the method favoured the metal's higher valence by about 0.2 eV per metal atom, which bears on the energy above the hull.", "The formation energy is relative to V's fitted energy, O₂'s fitted energy and F₂'s fitted energy.", "The relaxed crystal is itself among the listed phases, one from the Materials Project.", "In our tests on oxides, the gap in r²SCAN with a U missed measured ones by 0.5 eV on average, and was about as often too wide as too narrow.", "r²SCAN+U can choose the wrong magnetic order, or give one to a crystal that really has none."], "caution": "Some of these results are doubtful; see the notes after them.", "structure": {"cell": {"a": 5.058, "b": 4.881, "c": 5.046, "beta": 101.95}, "sites": [["V", "4e", 0.1953, 0.0327, 0.2941], ["O", "4e", 0.0439, 0.7472, 0.5097], ["F", "4e", 0.4524, 0.2015, 0.6342]], "relaxed_in": "r²SCAN+U (U = 1 eV on V)", "before_relaxation": {"source": "a calculated one from the Alexandria database", "space_group": "P2_1/c", "cell": {"a": 5.179, "b": 4.983, "c": 5.12, "beta": 101.62}, "sites": [["V", "4e", 0.1969, 0.0292, 0.2945], ["O", "4e", 0.0404, 0.7469, 0.5092], ["F", "4e", 0.451, 0.2001, 0.6352]]}}, "values": {"formation_energy_eV_per_atom": -2.831, "energy_above_hull_meV_per_atom": 15, "band_gap_eV": 2.35, "gap_is_direct": false, "least_direct_gap_eV": 2.37, "density_g_per_cm3": 4.68, "volume_Å3_per_atom": 10.15, "magnetic_order": "antiferromagnetic", "kind_of_order_is_decided_in_this_method": true, "net_moment_μB_per_formula_unit": 0.0, "dimensions_of_bonding": 3, "is_polar": false, "nearest_neighbours_Å": {"V–O": 2.01, "V–F": 2.08}, "neighbours": {"V": "4 O (2 at 2.01, 1 at 2.02 and 1 at 2.03 Å) and 3 F (1 at 2.08, 1 at 2.10 and 1 at 2.11 Å)", "O": "4 V (2 at 2.01, 1 at 2.02 and 1 at 2.03 Å)", "F": "3 V (1 at 2.08, 1 at 2.10 and 1 at 2.11 Å)"}, "shortest_distances_of_other_pairs_Å": {"V–V": 3.11}, "lowest_mixture_of_other_formulas": [{"formula": "V2O3", "space_group": "C2/c", "share_of_atoms": 0.556, "formation_energy_eV_per_atom": -2.517, "structure_is_from": "the Materials Project"}, {"formula": "VF3", "space_group": "R-3c", "share_of_atoms": 0.444, "formation_energy_eV_per_atom": -3.192}], "energy_above_that_mixture_meV_per_atom": -15}, "measured": ["Measured on VOF (rutile, P42/mnm): density 4.46 g/cm³ (directly observed density).", "Measured on VOF (rutile, P42/mnm): density 4.41 g/cm³ (X-ray density, X-ray cell)."], "notes_on_the_results": {"notes": ["Through its 4 O and 3 F, V shares edges with 7 V, and corners with 4 V.", "The crystal lies 15 meV per atom above another structure of this formula, one from our own calculations in space group Pmn2_1. That structure has a formation energy of −2.847 eV per atom and 11.0 Å³ per atom, and is listed with 6 atoms in its primitive cell. On its own mesh of k-points, that structure's gap is 0.7 eV in r²SCAN+U (a full calculation may find another magnetic order, and a gap that differs by about 1 eV).", "Occupations of the d shells' natural orbitals, out of 1 for each spin, with U = 1 eV on V: V, majority 0.99, 0.98, 0.24, 0.18, 0.17 and minority 0.19, 0.16, 0.15, 0.08, 0.06.", "The electrons with a U may settle in several states, and this is the lowest that a search found in this cell.", "The band gap is indirect, from a point near k = (0, 0.2, 0) to a point near k = (0.28, 0, −0.08). The least direct gap lies at a point near k = (0, 0.07, 0). Here k is in the reciprocal axes of the conventional cell."]}, "run_times": {"relaxation_and_ground_state": ["The learned potential PET-OMat, first guess at the structure, which DFT may not use (12 atoms): 11 s on 4 vCPUs (AMD EPYC).", "r²SCAN+U single point, 18 runs: from 5 s (12 atoms, 48 k-points, light settings) to 19 s (12 atoms, 48 k-points, spin-polarised, light settings) on 4 vCPUs, summing to 3.2 min.", "r²SCAN+U single point, 4 runs (spin-polarised): from 6 s (24 atoms, 3×3×3 k-mesh, light settings) to 13 s (12 atoms, 288 k-points) on 16 vCPUs (AMD EPYC), summing to 37 s.", "r²SCAN+U search for the lowest filling of the orbitals, 2 runs (12 atoms, 3×3×3 k-mesh, spin-polarised, light settings): 11 to 23 s each on 4 vCPUs (AMD EPYC).", "r²SCAN+U relaxation, 2 runs (12 atoms, spin-polarised): 11 s (80 k-points, 7 steps) and 28 s (90 k-points, 5 steps) on 16 vCPUs.", "r²SCAN+U single point with band energies, 3 runs (12 atoms, 288 k-points, spin-polarised): from 15 s (bands at 8 k-points) to 25 s (bands at 151 k-points) on 16 vCPUs (AMD EPYC), summing to 59 s.", "Together these used 52 vCPU-minutes."]}}